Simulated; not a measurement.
{"formula": "Gd(NO3)3·6H2O", "space_group": "P-1", "property": "Mössbauer parameters", "of": {"nucleus": "155Gd"}, "method": {"name": "r²SCAN+rVV10", "program": "dft", "known_error": "In our tests its isomer shifts missed 17 measured ones by 0.02 mm/s on average, of a range of 0.7."}, "notes": ["The parameters are for atoms at rest. Velocities are for the γ ray of 86.5 keV. The coupling is eQVzz, for the ground level's tabulated quadrupole moment Q of +1270 mb (Stone, IAEA, INDC(NDS)-0833, 2021).", "The isomer shift is against a source in SmPd₃, from the density at the nucleus by a straight line that is fitted to the measured shifts of 17 sites. Thirteen of those sites are in closely related silicides, and none is in an oxide. In our tests on three metals, Vzz was 0.4 to 1.6 times the measured one.", "Spin–orbit coupling is left out, which can move the gradients at and beside Gd. In our tests it moved some heavy elements' by next to nothing, and Bi's in Bi₂Se₃ by over half.", "The gradients are those of the magnetic state, whose order, uneven filling of the orbitals or slight distortion can give a site a gradient or an asymmetry that the structure's symmetry forbids.", "Where the asymmetry is near 1, the signs and Vzz's axis say little.", "The remaining notes are on the crystal's structure and ground state.", "In a crystal of molecules, the gap in r²SCAN+rVV10 was typically 35 to 45% narrower than by G₀W₀ in our tests.", "r²SCAN+rVV10 can choose the wrong magnetic order, or give one to a crystal that really has none."], "caution": "The crystal's structure or ground state is in some doubt; see the notes after the results.", "structure": {"cell": {"a": 6.544, "b": 8.873, "c": 11.466, "alpha": 70.6, "beta": 89.46, "gamma": 69.67}, "sites": [["N", "2i", 0.078, 0.16, 0.0054], ["N", "2i", 0.0802, 0.1782, 0.6794], ["N", "2i", 0.1842, 0.2642, 0.3157], ["H", "2i", 0.1851, 0.5363, 0.9949], ["H", "2i", 0.2218, 0.5219, 0.4916], ["H", "2i", 0.2256, 0.8359, 0.4383], ["H", "2i", 0.2745, 0.8294, 0.8896], ["H", "2i", 0.3089, 0.7245, 0.1601], ["H", "2i", 0.3742, 0.6823, 0.6352], ["H", "2i", 0.3901, 0.6726, 0.7765], ["H", "2i", 0.3783, 0.8845, 0.1139], ["H", "2i", 0.3871, 0.3633, 0.0254], ["H", "2i", 0.4275, 0.3505, 0.552], ["H", "2i", 0.3969, 0.903, 0.4712], ["H", "2i", 0.451, 0.8766, 0.8102], ["Gd", "2i", 0.1972, 0.4156, 0.7711], ["O", "2i", -0.0006, 0.0791, 0.0913], ["O", "2i", 0.0442, 0.0783, 0.6378], ["O", "2i", 0.047, 0.7003, 0.0778], ["O", "2i", 0.0611, 0.6732, 0.3374], ["O", "2i", 0.0812, 0.328, 0.392], ["O", "2i", 0.1116, 0.3448, 0.2012], ["O", "2i", 0.2607, 0.1385, 0.7421], ["O", "2i", 0.2779, 0.1091, 0.9965], ["O", "2i", 0.2747, 0.4561, 0.9578], ["O", "2i", 0.3076, 0.4411, 0.5703], ["O", "2i", 0.3481, 0.1319, 0.3491], ["O", "2i", 0.3799, 0.6087, 0.7222], ["O", "2i", 0.3702, 0.798, 0.4848], ["O", "2i", 0.42, 0.7798, 0.8658], ["O", "2i", 0.4268, 0.7641, 0.1677]], "relaxed_in": "r²SCAN+rVV10", "starting_structure": "a measured one from the Crystallography Open Database"}, "values": {"sites": {"Gd": {"isomer_shift_mm_per_s": 0.59, "quadrupole_coupling_mm_per_s": -3.73, "Vzz_1e21_V_per_m2": -8.48, "asymmetry": 0.81, "Vzz_axis": "at 70° to its shortest bond (to O)"}}}, "ground_state": {"method": "r²SCAN+rVV10", "program": "dft", "energy_above_hull_meV_per_atom": 0, "magnetic_order": "ferromagnetic", "kind_of_order_is_decided_in_this_method": false}, "notes_on_the_results": {"notes": ["No hyperfine field is given, since in our tests at Eu and Gd its contact part was 3 to 8 times the whole measured field.", "The remaining notes are on the crystal's structure and ground state.", "Its volume ends 5% smaller than in the measured structure from which it began. The calculation leaves out thermal and zero-point expansion.", "The magnetic order is undecided, since the lowest states are too close to rank with confidence."]}, "run_times": {"this_property": ["r²SCAN+rVV10 single point with electric field gradients (62 atoms, 72 k-points, spin-polarised): 3.1 min on 16 vCPUs (Intel Xeon)."]}}